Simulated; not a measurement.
{"formula": "TiSe2", "space_group": "R-3m", "property": "one free layer's structure and bands, and the energy to peel it off the crystal", "method": {"name": "r²SCAN+rVV10", "program": "dft", "known_error": "In our tests its exfoliation energies lay within the wide scatter of measurements for three crystals and 35% under the one measurement for a fourth, and of gapless layers only graphene has been compared, whose work function it put 0.3 eV too low."}, "notes": ["The layer's values leave out spin–orbit coupling.", "The shortest contact between the crystal's layers is Se–Se.", "The layer was relaxed with about 14 Å of vacuum between its images, keeping its symmetry, and wasn't tested for distortions or unstable vibrations. Its cell is converged to about 0.3% by its stress, with any steps made between relaxations in fixed cells.", "The space group and the ground state are the bulk crystal's, as are the sizes of the errors in the later notes, though their warnings about the method hold for the layer too."], "caution": "Some of these results are doubtful; see the notes after them.", "values": {"exfoliation_energy_meV_per_Å2": 19.0, "exfoliation_energy_meV_per_atom": 69, "exfoliation_energy_from_a_better_stacking_meV_per_Å2": 21.8, "layer_band_gap_eV": 0.0, "layer_band_overlap_eV": 0.24, "layer_work_function_eV": 5.46, "layer_magnetic_order": "none", "layer_thickness_between_outermost_nuclei_Å": 3.04, "layer_strain_when_freed_percent": 0.0, "layer_spacing_in_the_crystal_Å": 6.28, "shortest_contact_between_layers_Å": 3.82}, "structure": {"free_layer": {"layer_group_in_its_standard_setting": "p-3m1", "cell": {"a": 3.541, "b": 3.541, "gamma": 120.0}, "columns": ["element", "x", "y", "height_Å"], "atoms": [["Ti", 0.0, 0.0, 0.0], ["Se", 0.3333, 0.6667, -1.522], ["Se", 0.6667, 0.3333, 1.522]], "relaxed_in": "r²SCAN+rVV10"}, "bulk_crystal": {"cell": {"a": 3.541, "c": 18.835}, "sites": [["Ti", "3a", 0, 0, 0], ["Se", "6c", 0, 0, 0.2524]], "relaxed_in": "r²SCAN+rVV10", "starting_structure": "a calculated one from the Open Quantum Materials Database"}}, "ground_state": {"method": "r²SCAN+rVV10", "program": "dft", "energy_above_hull_meV_per_atom": 11, "magnetic_order": "none"}, "notes_on_the_results": {"notes": ["By an estimate from runs of rigid layers, the crystal would gain 2.8 meV/Å² by sliding its layers to another stacking.", "The layer's bands overlap only slightly, and the method makes gaps too narrow, so the real layer may have one.", "The remaining notes are on the crystal's structure and ground state.", "The crystal lies 11 meV per atom above another structure of this formula, in space group P-3m1."]}, "run_times": {"this_property": ["r²SCAN+rVV10 single point, 8 runs (3 atoms): from 6 s (256 k-points, cell with vacuum) to 25 s (2,816 k-points) on 4 vCPUs (AMD EPYC), summing to 1.8 min.", "r²SCAN+rVV10 single point (3 atoms, 2,816 k-points): 16 s on 16 vCPUs (AMD EPYC).", "r²SCAN+rVV10 relaxation in a fixed cell, 2 runs (3 atoms, 256 k-points, cell with vacuum): 9 s (4 steps) and 10 s (3 steps) on 4 vCPUs (AMD EPYC).", "r²SCAN+rVV10 single point with band energies, 2 runs (3 atoms, 256 k-points, cell with vacuum): 9 s (bands at 33 k-points) and 14 s (bands at 168 k-points) on 4 vCPUs (AMD EPYC).", "r²SCAN+rVV10 single point with band energies (3 atoms, 256 k-points, bands at 437 k-points, cell with vacuum): 7 s on 16 vCPUs (AMD EPYC).", "Together these used 16 vCPU-minutes."]}}